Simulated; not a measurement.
{"formula": "Ba2Pt4AgGe3", "space_group": "P-4m2", "property": "orbital make-up of the electronic states", "method": {"name": "r²SCAN, with Löwdin's projections of the states", "program": "our DFT code", "known_error": "In our tests on 61 crystals, our DFT code and VASP agreed within 0.05 eV on a centre and 1 point on a share nine times in ten, but another choice of orbitals often changes a share by 10 to 60% of itself, and typically moves a centre by 0.1 eV, or by 0.3 for an early metal's d and 0.7 for a metal's p."}, "notes": ["Our DFT code projects the states on free atoms' orbitals, made orthogonal by Löwdin's method, and our own script averages over energy, so counts and shares are approximate.", "A shell's centre is the mean energy of the middle 80% of its filled states, over all its element's atoms, and its marks are the means around their 10% and 90% points. Its count includes its share of the bonds, so a formally empty shell has one too.", "Energies are from the Fermi level, and states are counted down to −12 eV, or −17 for Ba 5p, Ge 4s and Ge 4p. A shell may have gaps between its marks, so its centre is a mean and needn't be a level. Weight in a distant band can pull a mark far out, and the centre too.", "Densities of states are of both spins, and are converged to about 5%, except beside narrow peaks and in dips. Those at the Fermi level are averaged over about 0.1 eV, so beside a steep edge they take in its tail.", "The rest of the states lies in shells that aren't named, such as most elements' outer s, or in no orbital, as between the atoms. Most metals' empty p shells aren't projected on, so their neighbours' counts and shares take in part of that weight.", "The empty d shell of Ba is projected on for the shares, and not for the counts.", "The d shell of Ba is wide enough to take in part of the neighbours' states, so its weight at the Fermi level can be too high.", "These states are calculated without spin–orbit coupling, which would split Ba 5p and Pt 5d."], "structure": {"cell": {"a": 4.54, "c": 10.314}, "sites": [["Ba", "2g", 0, 0.5, 0.2531], ["Pt", "1a", 0, 0, 0], ["Pt", "1b", 0.5, 0.5, 0], ["Pt", "2g", 0, 0.5, 0.6406], ["Ag", "1c", 0.5, 0.5, 0.5], ["Ge", "1d", 0, 0, 0.5], ["Ge", "2g", 0, 0.5, 0.8846]], "relaxed_in": "r²SCAN", "starting_structure": "a calculated one from the Alexandria database"}, "values": {"filled_shells": {"Ba 5p": {"electrons_per_atom": 6.0, "centre_eV": -13.21, "lower_mark_eV": -13.4, "upper_mark_eV": -11.7}, "Pt 5d": {"electrons_per_atom": 9.1, "centre_eV": -3.26, "lower_mark_eV": -5.0, "upper_mark_eV": -1.7}, "Ag 4d": {"electrons_per_atom": 9.8, "centre_eV": -4.76, "lower_mark_eV": -5.5, "upper_mark_eV": -2.4}, "Ge 4s": {"electrons_per_atom": 1.6, "centre_eV": -8.79, "lower_mark_eV": -10.4, "upper_mark_eV": -2.4}, "Ge 4p": {"electrons_per_atom": 3.0, "centre_eV": -3.52, "lower_mark_eV": -6.2, "upper_mark_eV": -0.5}}, "states_at_the_fermi_level_per_eV_per_atom": 0.5, "mean_states_per_eV_per_atom_in_ranges_from_the_fermi_level": {"−1.5 to 0 eV": 0.46, "−0.3 to 0 eV": 0.5, "0 to 0.3 eV": 0.52, "0 to 1.5 eV": 0.41}, "shares_at_the_fermi_level_percent": {"Ge 4p": 36, "Pt 5d": 27, "Ba 5d": 19, "Ge 4s": 3, "Ag 4d": 1, "the rest": 13}, "states_at_the_fermi_level_per_eV_per_atom_of_its_element": {"Ba 5d": 0.48, "Pt 5d": 0.34, "Ag 4d": 0.074, "Ge 4s": 0.055, "Ge 4p": 0.61}}, "ground_state": {"method": "r²SCAN", "program": "our DFT code", "energy_above_hull_meV_per_atom": 71, "magnetic_order": "none"}, "notes_on_the_results": {"notes": ["Within 1.5 eV of the Fermi level the density of states, per eV and atom and averaged over about 0.1 eV, is highest (0.57) at +0.30 eV. Within 1.5 eV of the Fermi level it is lowest (0.29) at −1.05 eV."]}, "run_times": {"this_property": ["Our DFT code, r²SCAN single point with density of states, 2 runs (10 atoms, 256 k-points, 1,575-point k-mesh for the density of states): 39 to 40 s each on 16 vCPUs (AMD EPYC).", "Of these, the runs added for the analysis of the shells (methods run: r²SCAN) used 11 vCPU-minutes.", "Of these, the runs added for the analysis of the Fermi level (methods run: r²SCAN) used 10 vCPU-minutes.", "A calculation may also rest on runs that weren't added for it."]}}